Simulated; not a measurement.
{"material": "amorphous Si₃₃S₆₇", "nominal_atomic_percent": {"S": 67.0, "Si": 33.0}, "how_its_cells_were_made": "A learned potential (a NEP) cooled 6 melts of about 100 atoms (starting temperature 1200 K) at 0.7 K/ps, under 0.3 GPa, and another, PET-MAD, annealed them. VASP, in r²SCAN+rVV10 without spin, then relaxed each glass's atoms and volume at 0 K. The melts were cooled under a load, which was chosen to bring six trial glasses near their measured densities. So fast a quench leaves more disorder than a real glass has, and the composition may really crystallise or unmix.", "cell": "Number 1 of 6. One cell's values scatter about the glass's.", "atoms_in_the_cell": {"S": 67, "Si": 33}, "structure": {"method": "A learned potential's quench, last relaxed in r²SCAN+rVV10 by our DFT code.", "cubic_cell_side_angstrom": 14.408, "positions_angstrom": {"S": [[11.57, 14.04, 11.37], [9.49, 9.33, 1.0], [9.02, 12.87, 2.33], [13.68, 12.69, 5.05], [13.46, 4.61, 3.17], [3.7, 1.42, 7.38], [4.15, 6.65, 2.17], [4.43, 6.41, 10.7], [10.49, 3.14, 9.45], [12.68, 8.78, 12.0], [10.65, 6.44, 2.41], [12.53, 7.01, 5.51], [8.18, 0.79, 11.41], [5.93, 9.42, 3.68], [5.15, 0.11, 4.07], [1.93, 4.15, 9.26], [1.65, 12.87, 7.74], [3.88, 13.18, 1.07], [7.95, 5.37, 10.5], [1.21, 9.0, 13.62], [5.81, 4.42, 0.17], [9.3, 5.65, 7.21], [1.77, 0.07, 3.14], [12.92, 6.99, 0.47], [8.87, 12.98, 9.13], [9.42, 8.66, 4.74], [12.69, 5.4, 8.62], [7.06, 7.81, 8.58], [12.02, 12.53, 0.44], [8.97, 5.77, 14.35], [11.49, 0.38, 3.29], [9.31, 12.16, 12.68], [1.68, 0.77, 10.21], [12.06, 9.65, 3.2], [10.01, 12.39, 5.61], [6.5, 7.86, 14.24], [3.21, 11.8, 4.25], [0.75, 8.17, 2.78], [9.17, 8.5, 12.15], [0.64, 11.48, 1.68], [11.24, 5.51, 11.99], [10.39, 4.21, 4.61], [13.42, 3.62, 14.3], [2.82, 8.97, 5.28], [3.74, 2.33, 1.52], [4.68, 2.47, 10.75], [2.63, 7.01, 7.79], [6.33, 3.38, 3.71], [7.11, 1.27, 1.39], [0.54, 6.08, 11.97], [13.43, 2.96, 11.07], [11.45, 3.23, 6.09], [2.04, 3.08, 12.7], [5.35, 4.7, 8.11], [12.48, 13.13, 8.03], [1.64, 5.24, 1.14], [3.56, 9.74, 1.5], [5.33, 6.47, 5.51], [10.55, 7.91, 9.39], [0.27, 1.28, 6.93], [8.37, 0.85, 4.93], [12.09, 10.0, 6.83], [7.39, 6.39, 2.89], [5.41, 13.64, 9.7], [10.29, 0.8, 14.36], [7.0, 1.68, 8.28], [1.96, 5.61, 4.71]], "Si": [[3.85, 9.89, 3.64], [8.64, 7.85, 14.08], [3.57, 5.48, 8.96], [2.11, 6.51, 2.78], [7.38, 0.04, 9.59], [10.29, 8.51, 2.78], [9.73, 13.85, 4.07], [2.58, 2.66, 10.67], [7.04, 6.04, 0.8], [10.94, 4.42, 7.81], [8.81, 6.68, 9.03], [1.46, 9.52, 1.29], [11.52, 8.88, 5.12], [1.9, 0.55, 8.11], [5.04, 1.22, 9.02], [10.74, 13.87, 1.53], [11.79, 5.7, 3.99], [2.36, 12.54, 2.42], [5.79, 2.94, 1.7], [9.49, 13.56, 11.08], [3.77, 0.42, 2.44], [6.19, 6.09, 9.53], [0.12, 4.05, 12.54], [12.01, 12.08, 6.24], [10.91, 13.45, 13.3], [12.01, 4.36, 10.33], [14.03, 7.59, 13.2], [13.93, 5.23, 1.19], [14.24, 13.6, 6.91], [6.82, 1.3, 3.52], [3.28, 6.95, 5.76], [5.59, 7.3, 3.58], [10.98, 7.57, 11.44]]}}, "density": {"method": "The volume that VASP's r²SCAN+rVV10 gave after the learned potential's quench.", "known_error": "It was about 4% under the measured density in 32 chalcogenide glasses and films.", "g_per_cm3": 1.71}, "thermal_conductivity": {"method": "Calculated by the harmonic theory of Allen and Feldman, in r²SCAN+rVV10 without spin, by our plane-wave PAW DFT code. That relaxed the cell's atoms again at its volume, to 0.003 eV/Å, and found its force constants by perturbation theory, at 300 eV and Γ. They were interpolated to 4×4×4 wavevectors, with the long-ranged forces of the Born charges. A mode's diffusivity sums its couplings to the others by the heat flux, and we gave that sum's delta function a Gaussian's standard deviation of 0.83 meV, which is four spacings of the lower half of the modes. The modes have Bose–Einstein statistics, and the structure is frozen at every temperature. Anharmonicity, the long free paths of sound waves, any electrons' heat and a film's interfaces are left out.", "known_error": "It usually reads low, and it failed its check on changes. For about 35 chalcogenide glasses and films at room temperature, it gave a median of about 0.75 of the measured value, and 0.6 to 1.15 for eight in ten. Most bulk selenides read about 0.7, as did Ge₂Sb₂Te₅, the best-measured film, while one laboratory's films and two Te-rich glasses mostly read high. It followed the changes among bulk Ge–Ga–Se glasses, but among like tellurides it did worse than assuming none. Other temperatures are unchecked, and many such glasses soften or crystallise below 600 K.", "at_300_k_w_per_m_k": 0.241, "along_x_y_and_z_at_300_k_w_per_m_k": [0.27, 0.195, 0.258], "by_temperature_w_per_m_k": {"100 K": 0.16, "150 K": 0.193, "200 K": 0.216, "250 K": 0.231, "300 K": 0.241, "400 K": 0.254, "500 K": 0.261, "600 K": 0.264}}, "dielectric_response": {"method": "Perturbation theory in r²SCAN+rVV10 by our DFT code, on one shifted k-point, with the ions' part from the harmonic modes at Γ. One soft mode can dominate that part in a cell.", "known_error": "These weren't checked against measurements, and defect levels in a quenched cell's gap can inflate them. In 99 chalcogenide cells the electronic constant was a median 6% above that of a method in VASP, and the static one 9%.", "electronic_dielectric_constant": 3.35, "static_dielectric_constant": 4.41, "mean_born_charges_e": {"S": -1.15, "Si": 2.33}}, "run_times": ["r²SCAN+rVV10 relaxation, perturbation theory with a field and Allen–Feldman sums in our DFT code (100 atoms): 438 s on 16 vCPUs (AMD EPYC)."]}